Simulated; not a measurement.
{"formula": "V2Ni5Ru", "space_group": "Pbam", "property": "magnetic ground state among collinear orders", "method": {"name": "r²SCAN", "program": "dft", "known_error": "On metals of V to Ni other than oxides and halides in our tests, it told rightly whether a magnet has a net moment or is an antiferromagnet in 82 of 96, made strong magnets' net moments 14% too large on average, and gave moments to 13 of 22 that have no magnetic order. Its competing phases and elements may have used any of our builds. Put on one zero, their energies agreed within 0.13 meV per atom in nine of ten, but about one magnetic run in fifty ended in another state."}, "values": {"magnetic_order": "none", "kind_of_order_is_decided_in_this_method": true, "net_moment_μB_per_formula_unit": 0.0}, "structure": {"cell": {"a": 5.091, "b": 10.136, "c": 3.508}, "sites": [["V", "4g", 0.2418, 0.3755, 0], ["Ni", "2b", 0, 0, 0.5], ["Ni", "4g", 0.2335, 0.1302, 0], ["Ni", "4h", 0.0214, 0.7526, 0.5], ["Ru", "2d", 0, 0.5, 0.5]], "relaxed_in": "r²SCAN", "starting_structure": "a calculated one from the Alexandria database"}, "ground_state": {"method": "r²SCAN", "program": "dft", "energy_above_hull_meV_per_atom": 14}, "notes_on_the_results": {"notes": ["Weak moments appear on a coarse mesh of k-points, but not on the finest."]}}